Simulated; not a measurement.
{"formula": "RbLaW2O8", "space_group": "C2/m", "property": "point defect", "of": {"defect": "V on W's site", "site": ["W", "4i", 0.3024, 0, 0.0672]}, "method": {"name": "HSE06 supercell at one k-point, with the atoms held where r²SCAN left them after a search in PBEsol, and corrected for its size", "program": "VASP 6.6.1, with our DFT code for the band gap and the permittivities, and pydefect 0.10.1 for the correction", "known_error": "Twelve levels of V to Ni in five semiconductors, none an oxide or halide, lay 0.2 eV too near the valence band on average and up to 0.75."}, "notes": ["The remaining notes are on the crystal's structure and ground state.", "In a wide-gap oxide of Ti, V, Nb, Ta, Mo or W, the gap in r²SCAN is typically 0 to 15% below the measured edge of absorption, by our tests."], "caution": "Some of these results are doubtful; see the notes after them.", "structure": {"cell": {"a": 10.39, "b": 10.941, "c": 7.682, "beta": 126.03}, "sites": [["Rb", "4i", 0.1853, 0, 0.5322], ["La", "4g", 0, 0.1973, 0], ["W", "4h", 0, 0.3369, 0.5], ["W", "4i", 0.3024, 0, 0.0672], ["O", "4i", 0.0836, 0, 0.9084], ["O", "4i", 0.4859, 0, 0.6547], ["O", "8j", 0.0438, 0.2389, 0.3571], ["O", "8j", 0.1667, 0.3745, 0.0519], ["O", "8j", 0.2154, 0.3743, 0.7307]], "relaxed_in": "r²SCAN", "starting_structure": "a measured one from the Crystallography Open Database"}, "values": {"stable_charges": null, "transition_levels": null}, "ground_state": {"method": "r²SCAN", "program": "our DFT code", "energy_above_hull_meV_per_atom": 0, "magnetic_order": "none"}, "notes_on_the_results": {"notes": ["Charges from +3 to −2 were calculated, in a supercell of 96 atoms whose images lie 10.9 Å apart. There, at one mean-value k-point, away from Γ, VASP relaxed 26 defect structures with PBEsol, and then, with r²SCAN, the best at each charge that the defect held. A relaxation stops, often at its first step in the second functional, once it is predicted to gain under 4 meV more in the first or 8 meV in the second, and that gain is counted. One that runs out of steps may have up to 50 meV left. The size correction (after Kumagai and Oba) uses a static permittivity of 12.3 to 14.2 by axis. Of two sites it is on the one that is lowest at a charge of −1, by 0.15 eV in PBEsol. Its other charges were started only there, and on another site its levels may differ.", "VASP then ran HSE06 on six of the defect's structures and on the perfect cell, with the atoms held. Those are the states that were stable in r²SCAN or might become so, with any other spin that lay lowest in PBEsol but that neither of the two could hold, and the hybrid hasn't tested any other charge. The valence-band top is the perfect cell's highest level, moved by r²SCAN's step from its k-point to the true top, and the gap of 5.2 eV is HSE06's by our DFT code. These values leave out spin–orbit coupling, which narrows the ground state's gap by 0.08 eV.", "Its levels in HSE06 aren't settled, since not every run finished soundly.", "Counting from the valence-band top, the study from r²SCAN's energies, in the same gap, has (+2/+1) at 1.22 eV; (+1/−1) at 1.43 eV; (−1/−2) at 4.50 eV.", "These further numbers aren't settled. By HSE06's own states, at +2, +1, 0, −1 and −2, (+2/+1) lies 1.29 eV above the valence-band top, (+1/−1) lies 1.57 eV above the valence-band top and (−1/−2) lies 1.05 eV below the conduction-band bottom.", "Another form of this crystal is 2 meV per atom lower, so this one may be unstable to a distortion that this supercell can't hold."]}, "run_times": {"this_property": ["Our DFT code, r²SCAN single point (24 atoms, 3×3×3 k-mesh): 12 s on 4 vCPUs (Intel Xeon 6975P-C).", "Our DFT code, HSE06 single point with band energies (24 atoms, 16 k-points, bands at 4 k-points): 57 s on 16 vCPUs (AMD EPYC).", "Our DFT code, r²SCAN single point with band energies (24 atoms, 60 k-points, bands at 4 k-points): 9 s on 16 vCPUs (Intel Xeon).", "Our DFT code, r²SCAN DFPT Γ-point phonons, permittivity and Born charges with their ground state (24 atoms, 3×3×3 k-mesh, further k-points of its own for the field's response): 6 s on one H100 GPU.", "pydefect, finite-size charge corrections, 32 runs: 2 to 4 s each on 4 vCPUs, summing to 80 s.", "Its runs, timed or not, include those on the perfect crystal, and the semilocal search for the defect's structures."]}}